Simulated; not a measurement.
{"formula": "Zn2SnGeN4", "space_group": "I-4", "property": "spin–orbit splittings at the band edges", "method": {"name": "r²SCAN with spin–orbit coupling", "program": "dft", "known_error": "In our tests on 11 semiconductors with no atom heavier than tellurium, r²SCAN's split-off energies were typically 5% under the measured ones (in Carrier and Wei, arXiv:cond-mat/0403409), while its gaps are usually too narrow, and its spin splittings have had only one test against measurement (Sakano et al., arXiv:1205.3005)."}, "notes": ["The bands, and so the gap, were made self-consistent with spin–orbit coupling, with no atom moved.", "The remaining notes are on the crystal's structure and ground state.", "The gap in r²SCAN is typically 20 to 30% too narrow, by our tests."], "caution": "Some of these results are doubtful; see the notes after them.", "values": {"r²SCAN_gap_without_the_coupling_eV": 1.16, "r²SCAN_gap_with_the_coupling_eV": 1.16, "valence_top_at": "Γ", "conduction_bottom_at": "Γ", "valence_spin_splitting_meV": 0, "valence_spin_splitting_coefficient_α_eV_Å": 0.09, "conduction_spin_splitting_meV": 0, "conduction_spin_splitting_coefficient_α_eV_Å": "under 0.05"}, "structure": {"cell": {"a": 4.647, "c": 9.166}, "sites": [["Zn", "2a", 0, 0, 0], ["Zn", "2c", 0, 0.5, 0.25], ["Sn", "2b", 0, 0, 0.5], ["Ge", "2d", 0, 0.5, 0.75], ["N", "8g", 0.2306, 0.2647, 0.8673]], "relaxed_in": "r²SCAN", "starting_structure": "a calculated one from the Open Quantum Materials Database"}, "ground_state": {"method": "r²SCAN", "program": "dft", "energy_above_hull_meV_per_atom": 15, "magnetic_order": "none"}, "notes_on_the_results": {"notes": ["r²SCAN's gap with the coupling, 1.16 eV, is well under HSE06's with spin–orbit coupling, 2.03, which can make the spin splittings many times too large.", "Without the coupling, the valence edge at Γ has three levels within 1.0 meV. With it, the second pair of levels there lies 12 meV lower than the first, and the third 13 meV lower. The closest fit to one threefold level has a split-off energy of 12 meV, with the reverse of the coupling's sign in p orbitals. That doesn't count as a value, since unrelated levels can fit so small an energy by chance.", "Without the coupling, the conduction edge isn't a threefold level that lies clear of the other bands, so it gets no split-off energy.", "Spins at the valence edge: the band's two branches lie within 1 meV of each other. Near Γ they part by 2αk, with a linear coefficient α of 0.09 eV Å across [0 0 1] and next to nothing along it. The spins turn the opposite way to k as k goes round the point, in Dresselhaus's pattern. Their component along any one axis makes up at most 50% of their squared length, with each direction of k weighted by its splitting squared. By the same measure, Rashba's pattern makes up 0%.", "Spins at the conduction edge: the band's two branches lie within 1 meV of each other. Near Γ they have no splitting that is linear in k, or one with a coefficient under 0.05 eV Å."]}, "run_times": {"this_property": ["r²SCAN+SOC single point with band energies (8 atoms, 5×5×5 k-mesh, with a search for the band edges over many further k-points): 8 s on 16 vCPUs (AMD EPYC)."]}}